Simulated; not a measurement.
{"formula": "CaMgAu5", "space_group": "I-4m2", "property": "electric field gradients and quadrupole couplings", "method": {"name": "r²SCAN", "program": "dft", "known_error": "These runs use's own PAW data, which differ from the ground state's."}, "notes": ["The gradients are for atoms at rest. Vzz is the tensor's principal value of largest size. A coupling is the size of eQVzz/h, for the isotope's tabulated quadrupole moment Q (Stone, IAEA, INDC(NDS)-0833, 2021). A site's number counts its element's sites in the structure's order.", "Spin–orbit coupling is left out, which can move the gradients at and beside Au. In our tests it moved some heavy elements' by next to nothing, and Bi's in Bi₂Se₃ by over half."], "caution": "Some of these results are doubtful; see the notes after them.", "structure": {"cell": {"a": 7.115, "c": 5.367}, "sites": [["Ca", "2a", 0, 0, 0], ["Mg", "2c", 0, 0.5, 0.25], ["Au", "2d", 0, 0.5, 0.75], ["Au", "8g", 0.3021, 0.3021, 0]], "relaxed_in": "r²SCAN", "starting_structure": "a calculated one, made by putting other elements into a structure from the Materials Project or the Crystallography Open Database and relaxing it with the learned potential PET-OMat"}, "values": {"sites": {"Ca": {"Vzz_1e21_V_per_m2": 0.52, "asymmetry": 0.0, "isotope": "43Ca", "quadrupole_coupling_size_MHz": 0.518, "highest_NQR_line_MHz": 0.111}, "Mg": {"Vzz_1e21_V_per_m2": -1.21, "asymmetry": 0.0, "isotope": "25Mg", "quadrupole_coupling_size_MHz": 5.81, "highest_NQR_line_MHz": 1.74}, "Au1": {"Vzz_1e21_V_per_m2": 7.0, "asymmetry": 0.0, "Vzz_axis": "along c (towards a neighbouring Mg)", "isotope": "197Au", "quadrupole_coupling_size_MHz": 92.6, "highest_NQR_line_MHz": 46.3}, "Au2": {"Vzz_1e21_V_per_m2": -15.2, "asymmetry": 0.96, "Vzz_axis": "towards a neighbouring Au", "isotope": "197Au", "quadrupole_coupling_size_MHz": 202, "highest_NQR_line_MHz": 115}}}, "ground_state": {"method": "r²SCAN", "program": "dft", "energy_above_hull_meV_per_atom": 0, "magnetic_order": "none"}, "notes_on_the_results": {"notes": ["By Löwdin's projections in the DFT code, Au1's d orbitals hold 9.77 electrons, and dxy + dx²−y² − (dxz + dyz)/2 − dz² is 0.00, with z along the axis of Vzz; Au2's d orbitals hold 9.77 electrons, and dxy + dx²−y² − (dxz + dyz)/2 − dz² is +0.01, with z along the axis of Vzz. These counts move charge from anions to cations, so they compare only between sites with like neighbours, and to about 0.03 electron. A positive imbalance makes Vzz more positive, but uneven p orbitals, which aren't counted, often outweigh it.", "The gradient at Au1 and Au2 is less sure than the known error says. Those of linear gold(I) were 11 to 38% too small, and those of square-planar gold(III) up to 1.9 mm/s off, most of all where the measured one is near zero.", "At Ca and Mg, a coarser mesh of k-points may change the gradient by up to a quarter, or by 0.04 × 10²¹ V/m² where it is small.", "Where the asymmetry is near 1, Vzz's sign and axis say little."]}, "run_times": {"this_property": ["r²SCAN single point with electric field gradients (7 atoms, 2,916 k-points): 57 s on 4 vCPUs (Intel Xeon).", "r²SCAN single point with electric field gradients on a coarser k-mesh as a check (7 atoms, 1,372 k-points): 52 s on 4 vCPUs (Intel Xeon).", "r²SCAN single point (7 atoms, 9×9×9 k-mesh): 24 s on 4 vCPUs (AMD EPYC).", "Together these used 8.9 vCPU-minutes."]}}